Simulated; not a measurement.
{"formula": "MoSeS", "space_group": "R3m", "property": "spin–orbit splittings at the band edges", "method": {"name": "r²SCAN with spin–orbit coupling", "program": "dft", "known_error": "In our tests on 11 semiconductors with no atom heavier than tellurium, r²SCAN's split-off energies were typically 5% under the measured ones (in Carrier and Wei, arXiv:cond-mat/0403409), while its gaps are usually too narrow, and its spin splittings have had only one test against measurement (Sakano et al., arXiv:1205.3005)."}, "notes": ["The bands, and so the gap, were made self-consistent with spin–orbit coupling, with no atom moved.", "Coordinates of k are in the reciprocal axes of the conventional cell."], "caution": "The crystal's structure or ground state is in some doubt; see the notes after the results.", "values": {"r²SCAN_gap_without_the_coupling_eV": 0.96, "r²SCAN_gap_with_the_coupling_eV": 0.94, "valence_top_at": "zone-boundary point k = (0, 0, 1.5)", "conduction_bottom_at": "near k = (0.19, 0.19, 0)", "valence_spin_splitting_meV": 0, "valence_spin_splitting_coefficient_α_eV_Å": "under 0.05", "conduction_spin_splitting_meV": 37}, "measured": ["Measured on MoSSe (P3m1): band gap 1.96 eV (film, 1 layer, 13 K, scanning tunnelling spectroscopy).", "Measured on MoSeS (P3m1): optical gap 1.78 eV (film, 1 layer, 0 K, photoluminescence of the neutral exciton)."], "structure": {"cell": {"a": 3.241, "c": 19.07}, "sites": [["Mo", "3a", 0, 0, 0], ["Se", "3a", 0, 0, 0.2447], ["S", "3a", 0, 0, 0.4131]], "relaxed_in": "r²SCAN+rVV10", "starting_structure": "a calculated one from the Open Quantum Materials Database"}, "ground_state": {"method": "r²SCAN+rVV10", "program": "dft", "energy_above_hull_meV_per_atom": 7, "magnetic_order": "none"}, "notes_on_the_results": {"notes": ["Without the coupling, neither edge is a threefold level that lies clear of the other bands, so no split-off energy is given.", "Spins at the valence edge: the band's two branches lie within 1 meV of each other. Near the zone-boundary point k = (0, 0, 1.5) they have no splitting that is linear in k, or one with a coefficient under 0.05 eV Å.", "Spins at the conduction edge: the band's two branches lie 37 meV apart. The edge is a valley away from the k-points at which time reversal makes them meet, so it has no linear coefficient.", "The remaining notes are on the crystal's structure and ground state.", "At its size, the gap in r²SCAN+rVV10 is typically 20 to 40% too narrow, by our tests, and can be under half the real one."]}, "run_times": {"this_property": ["r²SCAN single point, 2 runs (3 atoms): 3 s (196 k-points) and 4 s (722 k-points) on 4 vCPUs (AMD EPYC).", "r²SCAN single point with band energies, 2 runs (3 atoms, 196 k-points): 4 s (bands at 37 k-points) and 6 s (bands at 151 k-points) on 4 vCPUs (AMD EPYC).", "r²SCAN+SOC single point with band energies (3 atoms, 196 k-points, with a search for the band edges over many further k-points): 10 s on 4 vCPUs (AMD EPYC).", "Together these used 1.8 vCPU-minutes."]}}